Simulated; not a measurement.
{"formula": "LiZnN", "space_group": "F-43m", "property": "Raman spectrum", "method": {"name": "harmonic modes at Γ, from force constants, Born charges and Raman tensors by perturbation theory in r²SCAN, with Placzek's formula for a powder's areas at 532 nm and 300 K, off resonance", "program": "The DFT code, with our own scripts for the modes, their symmetries and their areas", "known_error": "In our tests on 40 insulators, half of 110 measured Raman lines were met within 1.4%, and nine in ten within 7%; the line of largest area was the one that is measured strongest in 8 of 10 crystals (whose spectra we took from memory), and no efficiency was set against a measured one."}, "notes": ["Strongest means of largest area. Widths aren't calculated, and a narrow line may stand taller.", "Only a few kinds of bond are examined in naming a mode's motion, so it may also stretch others."], "caution": "Some of these results are doubtful; see the notes after them.", "structure": {"cell": {"a": 4.863}, "sites": [["Li", "4a", 0, 0, 0], ["Zn", "4b", 0.5, 0.5, 0.5], ["N", "4c", 0.25, 0.25, 0.25]], "relaxed_in": "r²SCAN", "starting_structure": "a measured one from the Crystallography Open Database"}, "values": {"lines_allowed_by_symmetry": 2, "strongest_line_cm-1": 482, "strongest_line_percent_of_area": 87, "strongest_line_efficiency_1e-9_per_cm_per_sr": 1300, "total_efficiency_1e-9_per_cm_per_sr": 1400, "lines": [{"frequency_cm-1": 344, "symmetry": "T2", "area_percent_of_strongest": 15, "kinetic_energy_and_motion": "N 69%, Zn 23%; stretches Zn–N"}, {"frequency_cm-1": 482, "symmetry": "T2", "area_percent_of_strongest": 100, "kinetic_energy_and_motion": "Li 84%; stretches Li–N"}], "optical_modes_by_where_symmetry_allows_them": {"Raman and infrared": "2T2"}, "mean_electronic_permittivity": 6.44}, "ground_state": {"method": "r²SCAN", "program": "dft", "energy_above_hull_meV_per_atom": 0, "magnetic_order": "none"}, "notes_on_the_results": {"notes": ["With a least direct gap of only 1.05 eV in r²SCAN, the Raman strengths are rough, and in our test a gap of 1.2 eV gave ZnO the wrong strongest line. They grow fast as a gap narrows, so any error in the gap shows in them, and a laser of 2.33 eV that is near the real gap, or above it, gives other strengths, by resonance.", "Polar modes are given at their transverse frequencies, with only the Raman area that is scattered within about 15 cm⁻¹ of those. Their longitudinal and oblique waves scatter at other frequencies, up to 614 cm⁻¹, and are left out of the lines, the total and the shares.", "A separate calculation of its harmonic spectrum, by frozen waves, found no imaginary mode at its own wavevectors.", "The remaining notes are on the crystal's structure and ground state.", "Learned potentials relaxed some other structures of this formula and put them higher, and DFT didn't calculate them, so one may still be lower.", "At its size, the gap in r²SCAN is typically 20 to 40% too narrow, by our tests, and can be under half the real one."]}, "run_times": {"this_property": ["r²SCAN DFPT Γ-point phonons, permittivity and Born charges with their ground state (3 atoms, 9×9×9 k-mesh, 12×12×12 k-mesh for the density and further k-points of its own for the field's response): 19 s on 4 vCPUs (AMD EPYC).", "r²SCAN DFPT Raman tensors and χ⁽²⁾ with their ground state (3 atoms, 7×7×7 k-mesh, 20×20×20 k-mesh for the density and further k-points of its own for the field's response): 55 s on 16 vCPUs (AMD EPYC).", "Together these used 16 vCPU-minutes."]}}